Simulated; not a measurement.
{"formula": "TlSbCl6", "space_group": "C2/c", "property": "orbital make-up of the electronic states", "method": {"name": "r²SCAN+rVV10, with Löwdin's projections of the states", "program": "our DFT code", "known_error": "In our tests on 61 crystals, our DFT code and VASP agreed within 0.05 eV on a centre and 1 point on a share nine times in ten, but another choice of orbitals often changes a share by 10 to 60% of itself, and typically moves a centre by 0.1 eV, or by 0.3 for an early metal's d and 0.7 for a metal's p."}, "notes": ["Our DFT code projects the states on free atoms' orbitals, made orthogonal by Löwdin's method, and our own script averages over energy, so counts and shares are approximate.", "A shell's centre is the mean energy of the middle 80% of its filled states, over all its element's atoms, and its marks are the means around their 10% and 90% points. Its count includes its share of the bonds, so a formally empty shell has one too.", "Energies are from the valence-band top, and states are counted down to −17 eV. A shell may have gaps between its marks, so its centre is a mean and needn't be a level. Weight in a distant band can pull a mark far out, and the centre too.", "The shares of the highest filled and the lowest empty state are means over any states that are degenerate with them. Those within 0.3 eV can differ, since a flatter band nearby can outweigh that state.", "The rest of the states lies in shells that aren't named, such as most elements' outer s, or in no orbital, as between the atoms.", "These states are calculated without spin–orbit coupling, which would split Sb 5p and Tl 6p.", "The remaining notes are on the crystal's structure and ground state.", "Without spin–orbit coupling, the gap in r²SCAN+rVV10 of a halide of Tl or Pb is typically about 10% too narrow."], "caution": "The crystal's structure or ground state is in some doubt; see the notes after the results.", "structure": {"cell": {"a": 11.847, "b": 6.16, "c": 11.852, "beta": 101.05}, "sites": [["Tl", "4e", 0, 0.4179, 0.25], ["Sb", "4c", 0.25, 0.25, 0], ["Cl", "8f", 0.0757, 0.1033, 0.8896], ["Cl", "8f", 0.1458, 0.433, 0.5345], ["Cl", "8f", 0.2092, 0.0868, 0.1705]], "relaxed_in": "r²SCAN+rVV10", "starting_structure": "a calculated one from the Alexandria database"}, "values": {"filled_shells": {"Tl 6s": {"electrons_per_atom": 2.0, "centre_eV": -2.42, "lower_mark_eV": -3.8, "upper_mark_eV": -0.3}, "Tl 6p": {"electrons_per_atom": 0.7, "centre_eV": null, "lower_mark_eV": null, "upper_mark_eV": -0.9}, "Sb 5s": {"electrons_per_atom": 1.3, "centre_eV": -10.04, "lower_mark_eV": -15.4, "upper_mark_eV": -7.8}, "Sb 5p": {"electrons_per_atom": 2.2, "centre_eV": null, "lower_mark_eV": null, "upper_mark_eV": -3.7}, "Cl 3p": {"electrons_per_atom": 5.4, "centre_eV": -1.43, "lower_mark_eV": -4.0, "upper_mark_eV": -0.2}}, "shares_within_0.3_eV_of_the_valence_band_top_percent": {"Cl 3p": 95, "Tl 6s": 4}, "shares_within_0.3_eV_of_the_conduction_band_bottom_percent": {"Cl 3p": 62, "Sb 5s": 33, "Tl 6p": 1, "the rest": 4}, "shares_of_the_highest_filled_state_percent": {"Cl 3p": 93, "Tl 6s": 6}, "shares_of_the_lowest_empty_state_percent": {"Cl 3p": 60, "Sb 5s": 35, "the rest": 4}}, "ground_state": {"method": "r²SCAN+rVV10", "program": "our DFT code", "energy_above_hull_meV_per_atom": 0, "magnetic_order": "none"}, "notes_on_the_results": {"notes": ["Part of Tl 6p lies far down, among the s bands, which pull its lower mark down to −14.7 eV, and can pull its centre too, which comes out at −4.70 eV, so neither is given as a value.", "Part of Sb 5p lies far down, among the s bands, which pull its lower mark down to −14.2 eV, and can pull its centre too, which comes out at −7.00 eV, so neither is given as a value.", "The remaining notes are on the crystal's structure and ground state.", "The crystal's relaxation moved far from the starting structure."]}, "run_times": {"this_property": ["Our DFT code, r²SCAN+rVV10 single point with density of states (16 atoms, 75 k-points, 500-point k-mesh for the density of states): 66 s on 16 vCPUs (Intel Xeon)."]}}